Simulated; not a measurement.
{"formula": "Rb4FeTeCl12", "space_group": "P4/mmm", "property": "plasma frequency and Fermi velocity", "method": {"name": "r²SCAN+U+rVV10 (U = 2.5 eV on Fe)", "program": "The DFT code and BoltzTraP2 26.3.1", "known_error": "In our tests on 28 metals, its plasma frequencies missed the measured ones by 13% in the median and were mostly too high, most of all in the magnets Fe and FeSn, at 1.7 and 2.6 times the measured."}, "notes": ["BoltzTraP2 interpolated the bands from 280 irreducible k-points. The sums over the Fermi surface are at 300 K, without spin–orbit coupling. The plasma frequency is Drude's, unscreened. All electrons are taken to have one mean free path λ, which isn't calculated. Correlations that make electrons heavier are left out.", "These figures depend on the U, and this method can leave a real Mott insulator metallic.", "These are the figures of the magnetic order that is given, and can change much with that order.", "The remaining notes are on the crystal's structure and ground state.", "r²SCAN+U+rVV10 can choose the wrong magnetic order, or give one to a crystal that really has none."], "caution": "Some of these results are doubtful; see the notes after them.", "values": {"plasma_frequency_eV": 0.52, "rms_fermi_velocity_1e5_m_per_s": 0.99, "resistivity_times_mean_free_path_1e-16_ohm_m2": 197, "lowest_plasma_frequency_eV": 0.19, "highest_plasma_frequency_eV": 0.62, "resistivity_times_mean_free_path_along_best_axis_1e-16_ohm_m2": 140, "resistivity_times_mean_free_path_along_worst_axis_1e-16_ohm_m2": null, "spin_polarisation_of_current_percent": 76}, "structure": {"cell": {"a": 6.992, "c": 10.069}, "sites": [["Rb", "4i", 0, 0.5, 0.2288], ["Fe", "1a", 0, 0, 0], ["Te", "1d", 0.5, 0.5, 0.5], ["Cl", "2g", 0, 0, 0.2382], ["Cl", "2h", 0.5, 0.5, 0.253], ["Cl", "4j", 0.2403, 0.2403, 0], ["Cl", "4k", 0.2497, 0.2497, 0.5]], "relaxed_in": "r²SCAN+U+rVV10 (U = 2.5 eV on Fe)", "starting_structure": "a guess, made by putting other elements into another crystal's structure, and relaxing or resizing it with learned potentials"}, "ground_state": {"method": "r²SCAN+U+rVV10", "program": "dft", "energy_above_hull_meV_per_atom": 11, "magnetic_order": "ferromagnetic"}, "notes_on_the_results": {"notes": ["The plasma frequency is 0.62 eV in the ab plane and 0.19 along c, with a root mean square of 0.52.", "The resistivity times λ is 140 × 10⁻¹⁶ Ω m² in the ab plane and 1100 along c, with a harmonic mean of 197. A product of over 999 isn't given as a value, since it is only rough, and the k-mesh's noise can make it far too low.", "The mean plasma frequency is 0.49 eV for the majority spin and 0.18 eV for the minority spin, which add in squares. In these sums the two spins have 0.25 and 0.04 states per eV and atom, with root-mean-square velocities of 1.00 and 0.92 × 10⁵ m/s. With one relaxation time, the current's spin polarisation is 76%, in favour of the majority spin.", "A plasma frequency under 0.2 eV may be mostly the k-mesh's noise.", "The remaining notes are on the crystal's structure and ground state.", "The crystal comes out as a metal with its U, which suits insulators: a U favours moments, and an order of charges or orbitals that would open a gap can be missed."]}, "run_times": {"this_property": ["r²SCAN+U+rVV10 single point with band energies, 7 runs (18 atoms, 512 k-points, spin-polarised): from 60 s (bands at 60 k-points) to 3.7 min (bands at 320 k-points) on 16 vCPUs (Intel Xeon), summing to 15 min.", "BoltzTraP2, band interpolation and Boltzmann transport, 4 runs (18 atoms, 10 bands): from 2 s (24 irreducible k-points) to 3 s (280 irreducible k-points) on 4 vCPUs (AMD EPYC), summing to 9 s.", "Together these used 4.1 vCPU-hours."]}}